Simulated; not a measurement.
{"formula": "TmNi2B2C", "space_group": "I4/mmm", "property": "relaxed structure and ground state", "method": {"name": "AM05", "program": "VASP 6.6.1", "in_general": "The crystal is relaxed with density functional theory in VASP, a plane-wave PAW code, using AM05, a GGA functional, with spin. DFT starts from a learned potential's guess (PET-MAD or PET-OMat) where that lies near the starting structure, and from the starting structure too where the guess goes far. A few collinear magnetic orders are tried wherever a moment survives, and the relaxation keeps the starting symmetry unless such an order lowers it. All this is at 0 K, for perfectly ordered crystals, without zero-point energy, spin–orbit coupling, a Hubbard U or long-range dispersion forces. VASP gives the energies, forces and stresses, and our own optimiser moves the atoms and the cell, with the stress corrected for the finite cutoff.", "caveats": ["Holding 4f in the core can leave false steps in formation energy against La and Lu, which keep it in the valence. We haven't measured them in AM05. A frozen 4f shell overstates the lanthanides' contraction. In our r²SCAN tests against measured cells, insulators' volumes were typically 2% too large with Pr or Nd and 1 to 2% too small with Dy to Tm, against 0.5% too large with Y, La or Lu.", "Our PAW files hold the 4f electrons of Tm in the core, as those of a trivalent ion, so its 4f moments and levels are left out unless a method treats that shell by name."]}, "notes": ["Tm is calculated as trivalent, with its 4f electrons held in the core, so their moment and levels are left out.", "Holding 4f in the core can leave false steps in formation energy against La and Lu, which keep it in the valence. We haven't measured them in AM05. A frozen 4f shell overstates the lanthanides' contraction. In our r²SCAN tests against measured cells, insulators' volumes were typically 2% too large with Pr or Nd and 1 to 2% too small with Dy to Tm, against 0.5% too large with Y, La or Lu."], "structure": {"cell": {"a": 3.452, "c": 10.391}, "sites": [["Tm", "2a", 0, 0, 0], ["Ni", "4d", 0, 0.5, 0.25], ["B", "4e", 0, 0, 0.3568], ["C", "2b", 0, 0, 0.5]], "relaxed_in": "AM05", "starting_structure": "a calculated one from the Materials Project", "before_relaxation": {"space_group": "I4/mmm", "cell": {"a": 3.493, "c": 10.482}, "sites": [["Tm", "2a", 0, 0, 0], ["Ni", "4d", 0, 0.5, 0.25], ["B", "4e", 0, 0, 0.358], ["C", "2b", 0, 0, 0.5]]}}, "values": {"volume_Å3_per_atom": 10.32, "density_g_per_cm3": 8.58, "band_gap_eV": 0.0, "magnetic_order_without_4f_moments": "none"}, "notes_on_the_results": {"notes": ["Relaxed TmNi₂B₂C: space group I4/mmm, 6 atoms in the primitive cell, 10.32 Å³ per atom, 8.58 g/cm³", "Neighbours: Tm has 4 C at 2.44 Å, 8 B at 2.86 Å, 8 Ni at 3.12 Å and 4 Tm at 3.45 Å. Ni has 4 B at 2.05 Å, 4 Ni at 2.44 Å and 4 Tm at 3.12 Å [NiB₄ tetrahedron, angles 107 to 115°]. B has 1 C at 1.49 Å and 4 Ni at 2.05 Å. C has 2 B at 1.49 Å (180° apart) and 4 Tm at 2.44 Å.", "Elemental C couldn't be calculated in AM05, so there is no formation energy.", "Magnetism: no moments. No lower state came from starting with parallel spins. Tm's 4f moment is left out, since its 4f electrons are held in the core.", "Band gap (AM05): none, so it is a metal. The density of states at the Fermi level, averaged over about 0.1 eV, is 0.56 per eV per atom."]}, "run_times": {"this_calculation": ["VASP, AM05 single point, 4 runs (6 atoms): from 23 s (72 k-points, spin-polarised, light settings) to 41 s (400 k-points, spin-polarised, light settings) on 16 vCPUs, summing to 2.1 min.", "The learned potential PET-OMat, finite-difference Hessian to precondition DFT's relaxation, 2 runs (6 atoms): 8 to 9 s each on 4 vCPUs (AMD EPYC).", "VASP, AM05 relaxation, 2 runs (6 atoms): 58 s (288 k-points, 3 steps) and 1.8 min (800 k-points, 4 steps) on 16 vCPUs (AMD EPYC).", "VASP, AM05 single point with band energies (6 atoms, 800 k-points, bands at 172 k-points): 59 s on 16 vCPUs (AMD EPYC).", "Together these used 94 vCPU-minutes."]}}